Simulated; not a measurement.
{"material": "amorphous SiO₂/largely crystalline HfO₂ with an oxide layer of 50% Mg and 50% Sr, at 10.9×10¹⁴ cations/cm²", "family": "thinner and thicker dipole layers between amorphous silica and largely crystalline hafnia", "design": {"dopant": "Mg", "codopant": "Sr", "share": 50, "cations": 12}, "added_cations_1e14_per_cm2": {"Mg": 5.44, "Sr": 5.44}, "method": "Learned potentials made this structure. NEP89 quenched the two films, and PET-MAD relaxed them, and then, with every mass set to 25 u, melted the middle of the stack at 5000 K, held it at 3200 K for 4.5 ps, cooled it to 1400 K in 9 ps and then to 100 K, and relaxed it. r²SCAN at 500 eV (PAW, Γ point, dipole correction) then relaxed it for up to 12 steps, towards 0.12 eV/Å. Atoms tagged 0 stayed where the potentials put them, and those tagged 2 moved as one body. The undoped stacks' and crystalline oxides' values were calculated beforehand in the DFT code, with the same PAW files. A threshold shift is the vacuum step of a blank, which is the same stack with a layer of HfO₂, less this stack's. The blank's layer has as many cations as this one. What HSE06 adds to the blank is taken from a blank with eight. No cell was tested for whether bonds still join the silica to the hafnia.", "check_against_measurements": "At this dose the method failed its check. With La, Al and Y, mean shifts from the blank were 0.37 V off, where predicting no shift gives 0.29, though the three came out in the measured order. From the stack with no layer, which wasn't the check's zero, they were 0.20 V off. The measured values were interpolated or scaled from other doses, and the other elements and quantities are unchecked at this one. Measured with Mg alone, in other stacks: −0.2 V (Ritzenthaler et al., ICICDT 2015) and −0.5 V (Sato et al., VLSI Symposium 2008), both at unknown doses. Measured with Sr alone, in other stacks: the most negative of five caps of unknown dose (Kirsch et al., Applied Physics Letters, 2008), whose shifts were 0.25 to 0.6 V in size (Sivasubramani et al., VLSI Symposium 2007).", "limits": "There is no silicon channel, gate metal or fixed charge, and the layer was put at the interface by hand. The potentials have no explicit long-range electrostatics. PET-MAD's energies favour large dipoles more than r²SCAN's do, so it probably exaggerates differences between layers. The slab's free faces can set its gap. The melt's height is fixed by an assumed volume for each oxide, which the added thickness mostly repeats.", "note": "This is one small glass. Its step scatters from glass to glass by 0.6 to 1.2 V, depending on the layer, so only the mean of many is a prediction. A state's shares are as the DFT code divides it among the atoms, and another division would give other shares.", "zero_of_the_shifts": "The blank only adds HfO₂ to HfO₂, which should shift nothing, yet its vacuum step lies 0.41 ± 0.05 V from that of the stack with no layer, for an unknown cause. So the zero of these shifts is unsure by about that much, and those from the blank were mostly more negative than the measured ones.", "threshold_shift_of_all_cells_V": {"mean": -1.234, "standard_error": 0.091, "cells": 128, "mean_from_the_stack_with_no_layer": -0.824}, "r2SCAN": {"vacuum_step_hafnia_less_silica_eV": -0.866, "slab_gap_eV": 4.224, "highest_filled_state_shares": {"O": 0.95, "Si": 0.04, "Hf": 0.0, "Mg": 0.0, "Sr": 0.01}, "lowest_empty_state_shares": {"O": 0.6, "Si": 0.04, "Hf": 0.12, "Mg": 0.11, "Sr": 0.13}, "threshold_shift_V": -1.158, "largest_force_left_eV_per_angstrom": 0.105, "dopants": {"Mg": {"effective_coordination_number": 4.13, "oxygen_bond_angstrom": 1.997, "share_of_its_oxygens_on_Si": 0.85, "share_of_its_oxygens_on_Hf": 0.2}, "Sr": {"effective_coordination_number": 5.61, "oxygen_bond_angstrom": 2.551, "share_of_its_oxygens_on_Si": 0.56, "share_of_its_oxygens_on_Hf": 0.53}}, "Si_O_Si_bridges": 38, "oxygens_on_one_Si": 20, "O_O_bonds": 0}, "structure_from_the_learned_potentials": {"cell_angstrom": [10.5, 10.5, 30.0], "elements": "O Si Si Si O O O Si O O O O O O O Si O O Si Si O O Si O O Si O O Si O Si O Si O Si O O O Si O O O O O Si Si O O O Si O O O O Si O O Si O O O O O Si O Si O Si Si Si O O O O O Hf O Hf O O Hf Hf Hf Hf Hf O O O Hf O O O O Hf O Hf O O O O O O O O O O O O O Hf O Hf Hf O Hf Hf O O O O Hf Hf O O O Hf O O Hf O Hf Hf Hf O O O Hf O O O O Hf O O Mg O Sr O Mg O Sr O O O O O Mg O Mg Sr O Mg O Sr Mg Sr O Sr", "tags": "111010100110101011000100100011101000011111101111011010101000010100111010111121111111212121222221221212221222122122211111211122211122221122122121111111111111111111111111", "positions_angstrom": [[1.469, 9.243, 12.692], [6.526, 9.285, 10.725], [2.0, 6.459, 15.655], [6.634, 8.382, 7.688], [5.755, 1.615, 13.098], [3.826, 2.789, 9.003], [9.633, 8.327, 13.32], [9.465, 2.589, 8.456], [0.504, 2.255, 7.992], [7.294, 7.076, 13.734], [1.892, 8.492, 9.436], [0.215, 10.23, 7.95], [5.144, 8.796, 11.264], [9.564, 5.928, 6.269], [6.742, 0.406, 10.917], [0.152, 10.073, 6.314], [10.398, 4.894, 11.944], [6.655, 2.97, 10.816], [8.408, 1.641, 6.019], [4.251, 2.934, 7.464], [5.741, 6.997, 7.69], [3.49, 3.014, 13.803], [5.97, 5.375, 7.611], [7.142, 5.053, 6.547], [6.814, 5.373, 11.768], [5.689, 0.572, 6.281], [8.088, 7.968, 7.145], [10.138, 7.206, 8.579], [10.444, 1.342, 11.133], [0.466, 6.337, 15.015], [6.127, 4.479, 10.61], [8.391, 1.663, 7.654], [3.552, 3.187, 10.521], [6.766, 9.087, 9.13], [2.854, 0.858, 6.327], [1.548, 0.157, 5.655], [4.211, 0.313, 5.611], [1.271, 0.97, 10.185], [0.831, 7.374, 9.671], [9.568, 3.287, 15.92], [3.909, 1.86, 11.395], [9.859, 10.339, 11.441], [4.524, 4.439, 10.932], [4.683, 4.481, 7.164], [0.034, 9.011, 12.062], [4.098, 1.753, 13.044], [8.285, 4.755, 13.938], [9.477, 2.206, 10.084], [3.076, 2.492, 6.402], [5.898, 0.468, 16.85], [1.426, 5.88, 9.954], [6.43, 4.784, 9.047], [0.042, 7.679, 11.136], [9.149, 4.119, 8.06], [6.938, 5.497, 13.412], [2.651, 0.53, 7.937], [3.368, 0.44, 13.537], [9.586, 7.378, 7.046], [9.504, 0.503, 5.621], [8.792, 3.213, 5.62], [6.974, 1.133, 5.431], [2.045, 3.588, 10.853], [6.045, 9.573, 6.776], [6.835, 1.721, 11.794], [5.433, 1.809, 7.318], [8.686, 4.574, 6.566], [0.282, 2.086, 12.508], [7.966, 8.441, 13.176], [1.399, 5.004, 11.315], [1.196, 0.878, 8.571], [7.256, 1.056, 16.131], [10.424, 8.464, 6.148], [9.86, 2.738, 18.77], [3.475, 10.498, 18.538], [2.052, 9.894, 15.986], [8.372, 6.681, 19.01], [10.144, 1.383, 22.754], [3.27, 4.008, 20.457], [4.904, 8.042, 20.87], [8.32, 2.787, 20.99], [4.95, 1.55, 19.134], [9.934, 3.866, 20.41], [10.086, 9.357, 20.489], [6.78, 9.459, 20.33], [6.644, 5.162, 24.143], [8.62, 6.593, 16.953], [4.895, 9.114, 24.507], [4.899, 2.708, 20.901], [4.895, 7.746, 23.037], [3.43, 2.916, 18.777], [3.14, 3.911, 22.557], [6.644, 6.629, 22.748], [10.147, 3.911, 22.56], [10.143, 5.16, 24.146], [3.142, 1.382, 22.752], [8.856, 2.052, 17.218], [4.891, 3.864, 24.507], [1.396, 9.11, 24.509], [6.342, 0.118, 18.394], [10.143, 6.63, 22.752], [5.001, 0.082, 20.623], [1.396, 3.863, 24.519], [1.393, 1.053, 24.569], [8.394, 1.057, 24.568], [4.868, 1.699, 16.93], [8.39, 6.308, 24.566], [6.651, 3.909, 22.56], [4.895, 1.055, 24.561], [2.917, 5.599, 19.273], [4.894, 2.496, 23.036], [6.651, 9.159, 22.554], [3.4, 8.861, 17.088], [1.393, 7.745, 23.034], [1.393, 6.307, 24.566], [8.394, 7.747, 23.035], [1.351, 6.88, 19.135], [6.532, 2.82, 18.764], [8.337, 5.238, 20.444], [10.437, 5.518, 19.222], [1.33, 7.84, 20.913], [10.144, 10.407, 24.14], [3.22, 9.529, 20.448], [1.343, 10.407, 20.339], [4.971, 5.216, 20.659], [3.146, 6.631, 22.752], [6.646, 10.41, 24.139], [10.146, 9.159, 22.553], [8.497, 10.463, 20.176], [6.682, 4.053, 20.349], [8.418, 7.962, 20.868], [1.393, 2.498, 23.043], [8.396, 2.5, 23.041], [3.143, 10.406, 24.138], [8.399, 3.865, 24.518], [10.12, 8.202, 18.798], [1.387, 3.13, 20.796], [3.143, 5.159, 24.144], [6.647, 1.381, 22.749], [10.142, 0.683, 16.854], [4.896, 6.307, 24.569], [8.397, 9.113, 24.51], [4.935, 6.745, 19.278], [3.143, 9.158, 22.552], [6.532, 5.522, 18.688], [0.328, 6.495, 13.066], [5.582, 5.198, 14.229], [6.497, 7.585, 16.078], [2.741, 5.034, 15.623], [7.339, 0.913, 14.235], [2.979, 7.571, 14.965], [3.169, 9.826, 10.807], [5.165, 9.644, 16.229], [8.135, 1.902, 12.727], [4.552, 7.057, 17.277], [1.68, 7.238, 17.097], [3.111, 8.137, 19.02], [2.676, 9.291, 14.182], [7.738, 8.603, 11.602], [9.319, 3.501, 12.74], [1.38, 1.785, 14.695], [2.187, 5.698, 12.565], [3.615, 4.986, 13.762], [7.539, 9.537, 14.236], [4.697, 4.156, 16.866], [9.348, 5.223, 15.675], [10.237, 8.766, 16.373], [6.735, 8.013, 18.898], [1.448, 1.464, 18.537]]}, "structure_after_r2SCAN": {"cell_angstrom": [10.5, 10.5, 30.0], "elements": "O Si Si Si O O O Si O O O O O O O Si O O Si Si O O Si O O Si O O Si O Si O Si O Si O O O Si O O O O O Si Si O O O Si O O O O Si O O Si O O O O O Si O Si O Si Si Si O O O O O Hf O Hf O O Hf Hf Hf Hf Hf O O O Hf O O O O Hf O Hf O O O O O O O O O O O O O Hf O Hf Hf O Hf Hf O O O O Hf Hf O O O Hf O O Hf O Hf Hf Hf O O O Hf O O O O Hf O O Mg O Sr O Mg O Sr O O O O O Mg O Mg Sr O Mg O Sr Mg Sr O Sr", "tags": "111010100110101011000100100011101000011111101111011010101000010100111010111121111111212121222221221212221222122122211111211122211122221122122121111111111111111111111111", "positions_angstrom": [[1.616, 9.339, 12.367], [6.581, 9.386, 10.719], [1.898, 6.476, 15.444], [6.634, 8.382, 7.688], [5.858, 1.591, 13.019], [3.826, 2.789, 9.003], [9.789, 8.37, 13.201], [9.465, 2.589, 8.456], [0.504, 2.255, 7.992], [7.412, 7.147, 13.649], [2.026, 8.292, 9.316], [0.215, 10.23, 7.95], [5.21, 8.957, 11.346], [9.564, 5.928, 6.269], [6.828, 0.509, 10.772], [0.152, 10.073, 6.314], [10.378, 4.77, 11.949], [6.742, 3.095, 10.893], [8.408, 1.641, 6.019], [4.251, 2.934, 7.464], [5.741, 6.997, 7.69], [3.672, 3.12, 13.678], [5.97, 5.375, 7.611], [7.142, 5.053, 6.547], [6.698, 5.577, 11.684], [5.689, 0.572, 6.281], [8.088, 7.968, 7.145], [10.138, 7.206, 8.579], [10.471, 1.345, 11.125], [0.362, 6.292, 14.834], [6.112, 4.542, 10.607], [8.391, 1.663, 7.654], [3.566, 3.169, 10.522], [6.766, 9.087, 9.13], [2.854, 0.858, 6.327], [1.548, 0.157, 5.655], [4.211, 0.313, 5.611], [1.305, 0.952, 10.171], [0.89, 7.258, 9.598], [9.537, 3.274, 15.419], [3.994, 1.834, 11.337], [9.88, 10.326, 11.321], [4.511, 4.437, 10.914], [4.683, 4.481, 7.164], [0.146, 9.032, 11.892], [4.209, 1.787, 12.981], [8.152, 4.763, 13.81], [9.507, 2.202, 10.07], [3.076, 2.492, 6.402], [5.723, 0.571, 16.596], [1.328, 5.71, 9.853], [6.43, 4.784, 9.047], [0.117, 7.641, 11.05], [9.149, 4.119, 8.06], [6.892, 5.618, 13.311], [2.651, 0.53, 7.937], [3.464, 0.516, 13.544], [9.586, 7.378, 7.046], [9.504, 0.503, 5.621], [8.792, 3.213, 5.62], [6.974, 1.133, 5.431], [2.044, 3.492, 10.854], [6.045, 9.573, 6.776], [6.943, 1.766, 11.732], [5.433, 1.809, 7.318], [8.686, 4.574, 6.566], [0.354, 2.014, 12.523], [8.121, 8.496, 13.137], [1.348, 4.896, 11.255], [1.196, 0.878, 8.571], [7.126, 1.17, 15.962], [10.424, 8.464, 6.148], [9.631, 2.985, 18.393], [3.227, 10.656, 18.246], [1.938, 9.89, 15.639], [8.176, 6.814, 18.752], [9.914, 1.543, 22.456], [3.048, 4.161, 20.16], [4.697, 8.196, 20.58], [8.101, 2.934, 20.67], [4.714, 1.691, 18.854], [9.704, 4.026, 20.121], [9.861, 9.499, 20.189], [6.553, 9.599, 20.037], [6.414, 5.322, 23.844], [8.47, 6.633, 16.725], [4.666, 9.274, 24.209], [4.668, 2.856, 20.608], [4.666, 7.906, 22.738], [3.221, 3.074, 18.478], [2.91, 4.071, 22.258], [6.414, 6.789, 22.45], [9.918, 4.071, 22.262], [9.914, 5.32, 23.847], [2.912, 1.542, 22.453], [8.797, 2.16, 16.833], [4.661, 4.024, 24.209], [1.167, 9.27, 24.21], [6.09, 0.224, 18.15], [9.913, 6.79, 22.454], [4.762, 0.236, 20.351], [1.166, 4.024, 24.221], [1.163, 1.213, 24.271], [8.164, 1.217, 24.27], [4.669, 1.783, 16.619], [8.161, 6.468, 24.268], [6.421, 4.069, 22.261], [4.665, 1.215, 24.263], [2.684, 5.771, 19.044], [4.665, 2.656, 22.738], [6.422, 9.319, 22.255], [3.249, 9.001, 16.854], [1.164, 7.905, 22.736], [1.163, 6.467, 24.268], [8.165, 7.907, 22.736], [1.132, 7.049, 18.846], [6.258, 2.972, 18.459], [8.106, 5.384, 20.171], [10.232, 5.685, 18.995], [1.103, 8.002, 20.624], [9.914, 10.567, 23.842], [2.992, 9.684, 20.18], [1.117, 10.56, 20.08], [4.758, 5.355, 20.376], [2.916, 6.791, 22.454], [6.417, 10.57, 23.84], [9.916, 9.32, 22.254], [8.273, 10.601, 19.869], [6.458, 4.187, 20.052], [8.214, 8.114, 20.575], [1.164, 2.658, 22.745], [8.166, 2.66, 22.743], [2.913, 10.567, 23.84], [8.169, 4.025, 24.22], [9.924, 8.354, 18.486], [1.158, 3.265, 20.485], [2.913, 5.319, 23.845], [6.418, 1.541, 22.451], [10.084, 0.788, 16.622], [4.666, 6.467, 24.271], [8.168, 9.274, 24.212], [4.707, 6.878, 19.015], [2.914, 9.319, 22.253], [6.316, 5.655, 18.393], [0.312, 6.478, 12.9], [5.542, 5.436, 14.181], [6.351, 7.635, 15.88], [2.644, 5.051, 15.489], [7.397, 0.862, 14.121], [2.857, 7.494, 14.606], [3.276, 9.83, 10.487], [5.035, 9.736, 15.951], [8.245, 1.832, 12.668], [4.352, 7.212, 17.021], [1.554, 7.354, 16.818], [2.9, 8.287, 18.766], [2.744, 9.278, 13.899], [7.802, 8.732, 11.595], [9.417, 3.411, 13.036], [1.602, 1.77, 14.654], [2.161, 5.708, 12.406], [3.591, 5.122, 13.634], [7.809, 9.528, 14.312], [4.704, 4.237, 16.577], [9.251, 5.283, 15.485], [10.097, 8.872, 16.034], [6.537, 8.143, 18.61], [1.227, 1.674, 18.373]]}, "run_times": ["melt and quench of 2 cells with the learned potential PET-MAD, 64 runs (168 atoms): 3,238 to 5,884 s each on 4 vCPUs (AMD EPYC, Intel Xeon).", "r²SCAN relaxation, 128 runs (168 atoms): 125 to 979 s each on 16 vCPUs (AMD EPYC, Intel Xeon).", "HSE06 single point, 4 runs (168 atoms): 448 to 914 s each on 16 vCPUs (AMD EPYC, Intel Xeon)."]}